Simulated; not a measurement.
{"formula": "Na2PmAcSe4", "space_group": "P2/m", "property": "orbital make-up of the electronic states", "method": {"name": "r²SCAN+rVV10, with Löwdin's projections of the states", "program": "our DFT code", "known_error": "In our tests on 61 crystals, our DFT code and VASP agreed within 0.05 eV on a centre and 1 point on a share nine times in ten, but another choice of orbitals often changes a share by 10 to 60% of itself, and typically moves a centre by 0.1 eV, or by 0.3 for an early metal's d and 0.7 for a metal's p."}, "notes": ["Our DFT code projects the states on free atoms' orbitals, made orthogonal by Löwdin's method, and our own script averages over energy, so counts and shares are approximate.", "A shell's centre is the mean energy of the middle 80% of its filled states, over all its element's atoms, and its marks are the means around their 10% and 90% points. Its count includes its share of the bonds, so a formally empty shell has one too.", "The shares of the highest filled and the lowest empty state are means over any states that are degenerate with them. Those within 0.3 eV can differ, since a flatter band nearby can outweigh that state.", "The rest of the states lies in shells that aren't named, such as most elements' outer s, or in no orbital, as between the atoms. Most metals' empty p shells aren't projected on, so their neighbours' counts and shares take in part of that weight.", "The d shells of Pm and Ac are wide enough to take in part of the neighbours' states, so their weight in the filled states can be too high.", "The f shell of Ac is empty in the free atom, so its count is mixed in from other states, and its weight in the filled states depends much on the projection.", "These states are calculated without spin–orbit coupling, which would split Se 4p.", "The remaining notes are on the crystal's structure and ground state.", "Pm is calculated as trivalent, with its 4f electrons held in the core, so their moment and levels are left out. Its PAW file is pslibrary's, regenerated with an added f projector that was set by agreement with VASP.", "The gap in r²SCAN+rVV10 is usually too narrow, but the 4f levels that are left out, above all Pr's and Tb's, can really lie inside a wide gap, and make the real one narrower still.", "With spin–orbit coupling a gap in r²SCAN+rVV10 is usually too narrow, so it needn't be nearer the real one than the gap without.", "The ground state's values with spin–orbit coupling are our DFT code's without it, plus the changes that VASP finds in r²SCAN, since our DFT code can't add it with our PAW files that hold 4f electrons in the core."], "caution": "The crystal's structure or ground state is in some doubt; see the notes after the results.", "values": {"filled_shells": {"Pm 5d": {"electrons_per_atom": 1.8, "centre_eV": null, "lower_mark_eV": null, "upper_mark_eV": -0.9}, "Ac 6d": {"electrons_per_atom": 1.9, "centre_eV": null, "lower_mark_eV": null, "upper_mark_eV": -0.8}, "Ac 5f": {"electrons_per_atom": 0.5, "centre_eV": -2.02, "lower_mark_eV": -10.6, "upper_mark_eV": -0.3}, "Se 4p": {"electrons_per_atom": 4.8, "centre_eV": -1.29, "lower_mark_eV": -2.4, "upper_mark_eV": -0.4}}, "shares_within_0.3_eV_of_the_valence_band_top_percent": {"Se 4p": 92, "Ac 5f": 4, "Ac 6d": 1, "Pm 5d": 1, "the rest": 2}, "shares_within_0.3_eV_of_the_conduction_band_bottom_percent": {"Pm 5d": 49, "Ac 6d": 32, "Se 4p": 10, "Ac 5f": 1, "the rest": 8}, "shares_of_the_highest_filled_state_percent": {"Se 4p": 93, "Ac 5f": 5, "the rest": 2}, "shares_of_the_lowest_empty_state_percent": {"Pm 5d": 50, "Ac 6d": 33, "Se 4p": 9, "the rest": 8}}, "structure": {"cell": {"a": 7.327, "b": 4.349, "c": 7.551, "beta": 110.05}, "sites": [["Na", "1a", 0, 0, 0], ["Na", "1f", 0, 0.5, 0.5], ["Pm", "1e", 0.5, 0.5, 0], ["Ac", "1g", 0.5, 0, 0.5], ["Se", "2m", 0.2594, 0, 0.7642], ["Se", "2n", 0.2534, 0.5, 0.2384]], "relaxed_in": "r²SCAN+rVV10", "starting_structure": "a calculated one from the Alexandria database"}, "ground_state": {"method": "r²SCAN+rVV10", "program": "our DFT code", "energy_above_hull_meV_per_atom": 11, "magnetic_order_without_4f_moments": "none"}, "notes_on_the_results": {"notes": ["Part of Pm 5d lies far down, among the s bands, which pull its lower mark down to −9.5 eV, and can pull its centre too, which comes out at −2.25 eV, so neither is given as a value.", "Part of Ac 6d lies far down, among the s bands, which pull its lower mark down to −11.4 eV, and can pull its centre too, which comes out at −2.91 eV, so neither is given as a value.", "Energies are from the valence-band top, and states are counted down to −12 eV, or −17 for Pm 5d, Ac 6d and Se 4p. A shell may have gaps between its marks, so its centre is a mean and needn't be a level. Weight in a distant band can pull a mark far out, and the centre too.", "The remaining notes are on the crystal's structure and ground state.", "The ground state's band edges weren't searched for again with spin–orbit coupling, so its gap with that may be too wide."]}, "run_times": {"this_property": ["Our DFT code, r²SCAN+rVV10 single point with density of states (8 atoms, 96 k-points, 832-point k-mesh for the density of states): 46 s on 16 vCPUs (Intel Xeon)."]}}